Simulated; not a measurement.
{"formula": "K2CrNp2Se6", "space_group": "C2/m", "property": "magnetic ground state among collinear orders", "method": {"name": "r²SCAN+rVV10", "program": "dft", "known_error": "On compounds of Ce, Yb and the actinides in our tests, it told rightly whether a magnet has a net moment or is an antiferromagnet in 29 of 41, and gave moments to 30 of 43 that have no magnetic order."}, "notes": ["The moments are spins alone, and a site's is that within a sphere whose radius is about 0.4 of its atom's shortest bond.", "A label such as Se1 counts that element's sites, in the structure's order.", "A partly filled 5f shell has several states in r²SCAN, and a calculation can end in one that is up to 0.1 eV per atom above the lowest, with another gap and another ranking of the magnetic orders.", "The moments on neptunium are the spins alone, without the orbital moment, which opposes the spin and is usually as large or larger. The real moments on neptunium, and their order, may be quite different, or they may vanish.", "r²SCAN puts the filled 5f levels of neptunium too high and the empty ones too low, so the real gap may be much wider than r²SCAN's."], "caution": "Some of these results are doubtful; see the notes after them.", "structure": {"cell": {"a": 7.067, "b": 11.982, "c": 8.051, "beta": 107.46}, "sites": [["K", "4g", 0, 0.173, 0], ["Cr", "2c", 0, 0, 0.5], ["Np", "4h", 0, 0.3319, 0.5], ["Se", "4i", 0.2356, 0, 0.3037], ["Se", "8j", 0.2254, 0.153, 0.6993]], "relaxed_in": "r²SCAN+rVV10", "starting_structure": "a calculated one from the Alexandria database"}, "values": {"magnetic_order": "ferromagnetic", "kind_of_order_is_decided_in_this_method": false, "net_moment_μB_per_formula_unit": 10.0, "magnetisation_T": 0.36, "site_moments_μB": {"Cr": 3.06, "Np": [3.61, 3.18], "Se1": -0.09, "Se2": -0.09}, "list_of_orders": [{"order": "parallel spins", "energy_meV_per_magnetic_atom": 0}, {"order": "spins opposed in none of the Cr–Np pairs at 3.95 Å, none at 4.01 Å, none of the Np–Np pairs at 4.04 Å and all at 8.01 Å", "energy_meV_per_magnetic_atom": 0.1}, {"order": "spins opposed in none of the Cr–Np pairs at 3.95 Å, none at 4.01 Å, 1/3 of the Np–Np pairs at 4.04 Å and none at 8.01 Å", "energy_meV_per_magnetic_atom": 19.2}, {"order": "spins opposed in all of the Cr–Np pairs at 3.95 Å, none at 4.01 Å, 1/3 of the Np–Np pairs at 4.04 Å and half at 8.01 Å", "energy_meV_per_magnetic_atom": 27}, {"order": "Cr opposed to Np (spins opposed in all of the Cr–Np pairs at 3.95 Å, all at 4.01 Å, none of the Np–Np pairs at 4.04 Å and none at 8.01 Å)", "energy_meV_per_magnetic_atom": 34}]}, "ground_state": {"method": "r²SCAN+rVV10", "program": "dft", "energy_above_hull_meV_per_atom": null}, "notes_on_the_results": {"notes": ["By their coarse meshes of k-points, the list's energies can be several meV off.", "The magnetic order is undecided, since the lowest states are too close to rank with confidence. One of them has opposed spins and no net moment, and the values are for another.", "This is the lowest state found from 21 collinear starts. The list's distances and energies, per Cr or Np atom, are from rougher runs with fewer k-points, on the structure relaxed from parallel spins. With the full k-points, and relaxed only where that promised a gain, the best other state lies 0.1 meV per Cr or Np atom higher. The list leaves out further states, from +20 up.", "An order of the f orbitals shifts atoms by up to 0.06 Å, which is averaged out in the structure that is given. Before that averaging, half of Np has 6 Se (2 at 2.89, 2 at 2.90 and 2 at 2.91 Å) and half has 6 Se (2 at 2.83 and 4 at 2.84 Å).", "The d and f electrons can settle in several states here, and a plain start needn't reach the lowest. So after a first relaxation and search of the magnetic orders, the DFT code searched for it, on coarse settings and with no symmetry imposed. The r²SCAN+rVV10 structure and order were then found again, starting from that search's orbitals, which may have less symmetry than the structure that is given. A lower state may still exist, as in a larger cell. The starts and orders that this record tells of are the second search's. Each search of the orbitals was also tried with a negligible U, of 10⁻⁶ eV, which can change where it ends. The crystal isn't compared with competing phases, since their orbitals weren't searched in that way. The ground state wasn't run with spin–orbit coupling, since such a run can't be started from chosen orbitals here."]}}